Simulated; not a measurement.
{"formula": "HfGa2", "space_group": "Imma", "property": "optical response and colour of a metal", "method": {"name": "r²SCAN", "program": "dft", "known_error": "In our tests on 21 metals, its reflectance near 633 nm missed the measured one by 4 percentage points in the median, but by 19 to 28 in copper, TiN and AuAl₂, and in an earlier test by 38 in VN."}, "notes": ["The spectrum is that of independent particles, without local fields or spin–orbit coupling. The free electrons' damping isn't calculated, but taken as 0.1 eV. The transitions between bands are smeared by 0.1 eV, and their lifetimes, which would smooth peaks and dips, are left out.", "A reflectance is a flat surface's at normal incidence, and the colour is that of its mirror reflection in daylight. They and ε are means over polarisations. The film is free-standing and has that mean ε, and the sunlight is AM1.5G. The sphere is far smaller than the wavelength, and a value for a range is a mean over photon energy. The dip is the lowest clear local minimum from 390 to 750 nm, and its place is only rough.", "The lowest plasmon is taken as the first energy at which ε₁ rises through zero with an ε₂ under 2, or under 5 if that zero is sharp. The strongest peak of energy loss can lie far higher. Over 8 eV ε₁ often grazes zero, so the plasmon can be many eV wide, and another zero could have counted. Its energy hasn't been tested against measurement."], "values": {"unscreened_plasma_energy_of_free_electrons_eV": 3.14, "least_unscreened_plasma_energy_over_polarisations_eV": 2.93, "polarisation_of_plasmon_and_onset": "along c", "lowest_plasmon_eV": 15.51, "interband_onset_eV": null, "reflectance_percent": {"450 nm": 54, "550 nm": 53, "633 nm": 55, "650 nm": 55}, "permittivity_at_633_nm": {"ε1": 6.8, "ε2": 27}, "dip_in_reflectance": {"wavelength_nm": 530, "reflectance_percent": 52}, "interband_ε2": {"0.5 eV": 54, "0.75 eV": 45, "1 eV": 37, "1.25 eV": 36, "1.5 eV": 32, "2 eV": 27, "3 eV": 22, "5 eV": 13}, "colour_CIELAB": {"L*": 78, "a*": 3, "b*": -1, "C*": 3}, "sunlight_absorbed_by_an_opaque_piece_percent": 43, "daylight_through_a_10_nm_film_percent": 18, "width_of_hyperbolic_range_eV": 0.0, "absorption_of_a_small_sphere_in_water_um2_per_um3": {"400 to 700 nm": 10, "700 to 1350 nm": 4.0}, "mean_interband_ε2_from_800_to_2500_nm": 40}, "structure": {"cell": {"a": 3.973, "b": 6.499, "c": 7.908}, "sites": [["Hf", "4e", 0, 0.25, 0.0736], ["Ga", "8h", 0, 0.05, 0.6529]], "relaxed_in": "r²SCAN", "starting_structure": "a calculated one from the Alexandria database"}, "ground_state": {"method": "r²SCAN", "program": "dft", "energy_above_hull_meV_per_atom": 6, "magnetic_order": "none"}, "notes_on_the_results": {"notes": ["The free electrons' plasma energy is 3.14 eV (2.9 along a, 3.2 along b and 3.3 along c). The plasmon is given for light polarised along c, where the crystal conducts best. That polarisation's ε₁ first rises through zero at 0.38 eV, but with an ε₂ of 85 that is too damped to count as a plasmon. The lowest zero that is sharp, or has little loss, is the plasmon at 15.51 eV.", "For light polarised along c, the ε₂ of the transitions between bands is already over 1 at 0.3 eV, the lowest energy that is looked at, so no onset is given. A clear window, in which it stays under 1 just above the plasmon, is looked for only where the plasmon lies under 5 eV.", "At 633 nm, depending on the polarisation, it reflects 52% along a, 55% along b and 59% along c, a contrast of 6 points by the unrounded values.", "The absorption of a small sphere of it in water has no strong, clear peak between 0.5 and 5 eV, but rises to 42 μm² per μm³ by 5 eV. The sphere's plasmon needs ε₁ near −3.5 and a small ε₂.", "From 2.47 eV to 3.73 eV, ε₁ is negative for one polarisation and positive for another, and that is the widest of several such stretches. But to count as hyperbolic it has to be larger in size than ε₂ in both, and no such range is 0.05 eV wide. Within that stretch it comes nearest at 2.98 eV, where ε is 6.5 + 23i along a, 0.82 + 23i along b and −5.9 + 21i along c.", "The remaining notes are on the crystal's structure and ground state.", "The crystal lies 6 meV per atom above another structure of this formula, a measured one (COD 1522868) in space group I4_1/amd."]}, "run_times": {"this_property": ["r²SCAN single point with independent-particle optics (6 atoms, 576 k-points, 288-point k-mesh for the optics, 94 bands, k·p interpolation between the k-points): 1.9 min on 4 vCPUs (Intel Xeon)."]}}